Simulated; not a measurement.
{"formula": "Li2GeO3", "space_group": "Cmc2_1", "property": "point defect", "of": {"defect": "Sb on Ge's site"}, "method": {"name": "HSE06 supercell at one k-point, with the atoms held where r²SCAN left them after a search in PBEsol, and corrected for its size", "program": "VASP 6.6.1, with our DFT code for the band gap and the permittivities, and pydefect 0.10.1 for the correction"}, "notes": ["Charges from +1 to −1 were calculated, in a supercell of 72 atoms whose images lie 9.6 Å apart. There, at one mean-value k-point, away from Γ, VASP relaxed twelve defect structures with PBEsol, and then, with r²SCAN, the best at each charge that the defect held. A relaxation stops, often at its first step in the second functional, once it is predicted to gain under 4 meV more in the first or 8 meV in the second, and that gain is counted. One that runs out of steps may have up to 50 meV left. The size correction (after Kumagai and Oba) uses a static permittivity of 5.8 to 7.5 by axis.", "Only the nearest neighbours are listed, so longer bonds may be left out.", "The remaining notes are on the crystal's structure and ground state.", "The gap in r²SCAN is typically 20 to 30% too narrow, by our tests."], "caution": "Some of these results are doubtful; see the notes after them.", "structure": {"cell": {"a": 9.583, "b": 5.449, "c": 4.852}, "sites": [["Li", "8b", 0.1755, 0.158, 0], ["Ge", "4a", 0, 0.3209, 0.4912], ["O", "4a", 0, 0.3655, 0.8621], ["O", "8b", 0.1532, 0.1813, 0.3974]], "relaxed_in": "r²SCAN", "starting_structure": "a measured one from the Crystallography Open Database"}, "values": {"host_band_gap_eV": 5.67, "stable_charges": [1, -1], "transition_levels": [{"charges": "+1/-1", "above_valence_band_eV": 3.61, "below_conduction_band_eV": 2.06}]}, "ground_state": {"method": "r²SCAN", "program": "our DFT code", "energy_above_hull_meV_per_atom": 5, "magnetic_order": "none"}, "notes_on_the_results": {"notes": ["VASP then ran HSE06 on three of the defect's structures and on the perfect cell, with the atoms held. Those are the states that were stable in r²SCAN or might become so, and the hybrid hasn't tested any other charge. The valence-band top is the perfect cell's highest level, moved by r²SCAN's step from its k-point to the true top, and the gap of 5.7 eV is HSE06's by our DFT code.", "As the Fermi level rises through the gap, the defect's charge goes from +1 to −1. (+1/−1) lies 3.61 eV above the valence-band top and 2.06 eV below the conduction-band bottom. It takes more than one electron at once (negative U), and there the charge 0 lies 0.15 eV higher.", "Counting from the valence-band top, the study from r²SCAN's energies, in the same gap, has (+1/−1) at 3.55 eV.", "At a charge of +1, it has 4 O at 1.85 to 1.93 Å, where Ge had 4 O at 1.72 to 1.82 Å. At a charge of −1, it has 3 O at 1.92 to 2.05 Å, where Ge had 4 O at 1.72 to 1.82 Å (of which 1 O is now 2.69 Å away), and one O atom has moved 1.0 Å away from the defect's site.", "HSE06 often makes so wide a gap too narrow, by a few tenths of an eV or, in the widest, by over 2 eV, so levels may lie further from one edge or both than is given, and one just inside the true gap may be missed.", "The remaining notes are on the crystal's structure and ground state.", "The crystal lies 5 meV per atom above another structure of this formula, one built by analogy with a form of Li₂SnO₃, in space group C2/c."], "on_the_method": {"known_error": "Twenty donors' levels were 0.13 eV from measured ones on average, but the eight deeper than 0.1 eV were 0.3 off and the worst 1.2."}}, "run_times": {"this_property": ["Our DFT code, r²SCAN single point (12 atoms, 96 k-points): 5 s on 4 vCPUs (Intel Xeon 6975P-C).", "Our DFT code, HSE06 single point with band energies (12 atoms, 48 k-points, bands at 3 k-points): 31 s on 16 vCPUs (AMD EPYC).", "Our DFT code, r²SCAN single point with band energies (12 atoms, 162 k-points, bands at 4 k-points): 13 s on 4 vCPUs (AMD EPYC).", "Our DFT code, r²SCAN DFPT Γ-point phonons, permittivity and Born charges with their ground state (12 atoms, 96 k-points, further k-points of its own for the field's response): 35 s on 4 vCPUs (AMD EPYC 9R45).", "pydefect, finite-size charge corrections, 13 runs: 2 to 3 s each on 4 vCPUs, summing to 30 s.", "Its runs, timed or not, include those on the perfect crystal, and the semilocal search for the defect's structures."]}}